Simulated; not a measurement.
{"title": "Next cycle's ligand exchange, on β-Si₃N₄(0001) with 6.0 NH₂ and 6.0 NH per nm²: first GaMe₃ binds at N–H and loses Me as CH₄; then NH₃ replaces the grafted group's Me with NH₂, releasing CH₄ (twice); and in this step BCl₃ binds at the grafted group's N–H and loses Cl as HCl", "sort": "next cycle's ligand exchange", "process": "Steps of this sort occur in a precursor's half-cycle of atomic layer deposition. These molecules and this surface are one of many combinations that were calculated for comparison, and need not be a working process.", "equation": "Ga–N–H* + BCl₃ → Ga–N–BCl₂* + HCl", "notation": "A star marks what is bound to the surface. The atoms before a grafted atom count the surface's hydrogens that its ligands have taken, and it may be bonded to more. Me is methyl.", "surface": "β-Si₃N₄(0001) with 6.0 NH₂ and 6.0 NH per nm², carrying the product of N–H* + GaMe₃ → N–GaMe₂* + CH₄, and then of N–GaMe₂* + NH₃ → N–GaMe(NH₂)* + CH₄, and then of N–GaMe(NH₂)* + NH₃ → N–Ga(NH₂)₂* + CH₄. Its Ga atom is bonded to one N and one NH₂ of the face's own", "molecules": ["GaMe₃, trimethylgallium (TMGa)", "NH₃, ammonia", "BCl₃, boron trichloride", "HCl, hydrogen chloride"], "series": [{"series": "on β-Si₃N₄(0001) with 6.0 NH₂ and 6.0 NH per nm²: first GaMe₃ binds at N–H and loses Me as CH₄; then NH₃ replaces the grafted group's Me with NH₂, releasing CH₄ (twice); and in this step MCl₃ binds at the grafted group's N–H and loses Cl as HCl", "what_changes": "the central atom M", "here": "B"}, {"series": "on β-Si₃N₄(0001) with 6.0 NH₂ and 6.0 NH per nm², at a grafted M–NH₂: BCl₃ binds at N–H and loses Cl as HCl", "what_changes": "the hydroxide or amide that is grafted beneath", "here": "Ga(NH₂)₂"}], "method": {"slab": "The slab was cut from the bulk crystal, with five atomic planes. Its lowest layers are held at the bulk's places, and their cut bonds are capped with H. Its top was annealed with the learned potential PET-MAD-S 1.6, and r²SCAN+rVV10 then chose among several forms. The cell has r²SCAN+rVV10's own lattice constants. The crystal's own narrow channels run straight through the slab, to its held back. For this record DFT relaxed all but the 60 held atoms of the slab's 165 (GaSi₄₅N₇₁H₄₈), in a periodic cell of 13.16 by 13.16 Å at 120° (1.50 nm²) that is 25 Å high. Any DFT that went into making the slab beforehand, as for its lattice constants, was done in our DFT code, another plane-wave PAW code.", "dft": "Plane-wave PAW DFT in VASP 6.6.1, with a cutoff of 500 eV, the Γ point alone, Gaussian smearing of 0.01 eV and a dipole correction. Each gas is one molecule in a box, at the same cutoff. The PAW datasets are VASP's B_GW, Cl_h, Ga_d, H_GW, N_GW_new and Si, whose projectors are applied in real space on slabs. Structures were converged on r²SCAN+rVV10's own forces, to 0.03 eV/Å unless a doubt says otherwise, by our optimiser, in which a learned potential only chooses the next point. Each energy is then a single point from a fresh start, with its total moment held at a whole number. Where a closed shell on a slab had orbitals that polarise easily, or a narrow gap, a start with opposed moments was tried too, and a triplet if that won, if the gap was narrow or, in r²SCAN+rVV10, if one atom had filled and empty levels close together. A molecule with a small gap was tried at other total moments. Other methods began from r²SCAN+rVV10's moments, and on a slab kept an open shell's total. The lowest state is given, and that search can miss a lower one. The values in HSE06-D3(BJ), rev-vdW-DF2 and RPBE are such single points on r²SCAN+rVV10's structures, and not those methods' own minima or saddles. RPBE has no dispersion term, so can put a state that dispersion binds, as it does a large adsorbed molecule, far too high. Short launches in RPBE start each run, seed its spins, and print the charges of r²SCAN+rVV10's orbitals, which they then hold still. Their energies and forces, of which VASP can warn, aren't used.", "search": "Paths were searched with the potential PET-MAD (PET-MAD-S 1.6, learned from r²SCAN without spin), with D3(BJ) added. From 14 choices of reacting atoms it relaxed 224 poses with the bonds half made, tried to climb from 32 of them to saddles, and drove the bonds from 20 other starts, and found 45 paths, repeats included. The choices were of these sorts: at an NH₂ bonded to one Ga, with that group's own hydrogen; at an NH₂ bonded to one Ga, with the proton brought to an NH₂ bonded to one Si; at an NH₂ bonded to one Ga, with the proton brought to an NH bonded to two Si; at an NH₂ bonded to one Ga, with the proton brought to an NH₂ bonded to one Ga. A second learned potential made 166 further searches for saddles and relaxed 200 poses of the adsorbed gas. 6 of the lowest paths were then tried in DFT. The record gives one that runs downhill from the gas if there is one, and otherwise the lowest, preferring those without side reactions. Each saddle has a negative curvature in DFT, and was followed down on both sides. A lower path, or another reaction altogether, may exist. Any barrier between the gas and the path's start wasn't searched for in DFT.", "clusters": "A value “on a cluster” is the slab's in HSE06-D3(BJ), plus the named method's less HSE06-D3(BJ)'s on H18BCl3GaN7Si3, which is cut from each structure around the reacting atoms, with H on its 8 cut bonds. A gas is its own cluster. Those runs are PySCF's, all-electron and scalar-relativistic (X2C), with density fitting and no counterpoise correction. The functionals are in x2c-TZVPPall with added diffuse functions, and the VV10 and rVV10 terms are evaluated on densities that were converged without them. Whatever the cluster leaves out, such as most of a molecule's binding by dispersion, stays the hybrid's. As a test of the cut, the change from r²SCAN+rVV10 to HSE06-D3(BJ) in the barrier differs by 0.01 eV between cluster and slab, or 1% of that value. In six other cases, ωB97M-V's values on a cluster lay a mean 0.07 eV (6%) from its values on the whole slab in our DFT code, mostly binding more, and 0.19 eV (25%) for one adsorption.", "zero_point_terms": "They are harmonic, from the vibrations of 12 atoms at and around the reacting bonds, with all the others held. Each is for r²SCAN+rVV10's own states, and needn't suit a method whose value is between others. DFT's are from central differences of 0.03 Å, which soften the turning of an X–H, so that a free H₂'s or HF's reads up to about 200i cm⁻¹. "}, "known_errors": ["This sort of step missed our check against measurements. Against 4 measured apparent activation energies, of silanes with silica's OH and of water with Al–CH₃, with zero-point terms added, r²SCAN+rVV10 was off by 0.27 eV on average (31% of their mean size), and too low in 2. On the same structures the error was 0.26 eV (30%) in HSE06-D3(BJ), 0.28 eV (33%) in rev-vdW-DF2, 0.48 eV (56%) in RPBE. Of 5 differences over 0.3 eV between those cases, r²SCAN+rVV10 had the right sign in 3, and was off by 0.45 eV (55%) on average. One reference was measured in supercritical CO₂, and one is our slope through two measured rates. No barrier of a metal precursor, or on a nitride, was checked. As a rough test of energies, one molecule's ligand exchanges in r²SCAN+rVV10 released this share of a whole cycle's measured heat, which includes the film's condensation: 72% for Al₂O₃. These checks, and any counts of repeated searches, are from calculations in our DFT code, another code. On our DFT code's structures for 81 cases, VASP's barriers and energies differed from that code's by a mean 0.016 eV in r²SCAN+rVV10 (1.4% of their mean size), by 0.009 eV or less in HSE06-D3(BJ) and RPBE (under 1%), and by 0.031 eV in rev-vdW-DF2 (3%). In the 38 quickest of 64 cases that were repeated whole, r²SCAN+rVV10's values differed by a median 0.013 eV (1%). But three of those searches ended with another path or site, and had values up to fourfold, or 1.5 eV, apart.", "In 97 random steps of this kind, searched with one potential, a second search with twice the tries found a path more than 0.1 eV lower, or one with no barrier, in 16, where barriers averaged 0.9 eV. Three slower ones hadn't ended, and neither search can find a mechanism that wasn't among its routes.", "In our DFT code, a finer k-mesh moved barriers and reaction energies by under 0.01 eV on average (under 1%), and by 0.17 eV at most.", "Energies are electronic ones, extrapolated to no smearing, with no zero-point, thermal or entropy terms and no spin–orbit coupling. They hold for this slab and coverage, and the slab's size wasn't varied for this case."], "reacting_bonds": {"site_and_mechanism": "at an NH₂ bonded to one Ga, with the proton brought to an NH₂ bonded to one Si (as the search began, since a pair that it drew together doesn't meet on the path)", "bonds_to_form": ["B166–N162"], "bonds_to_break": ["N162–H164", "B166–Cl168"], "pairs_that_the_search_drew_together": ["H164–Cl168", "H164–N141"]}, "outcome": "One saddle was found on the path. The path's largest rise is from the adsorbed complex to the products apart.", "values": [{"quantity": "barrier", "definition": "The energy of the saddle less that of the adsorbed complex. The path itself starts 0.04 eV above the latter, and no barrier between those two was calculated.", "eV": {"r²SCAN+rVV10": 0.89, "HSE06-D3(BJ)": 0.97, "rev-vdW-DF2": 0.87, "RPBE": 0.9, "ωB97M-V on a cluster": 0.93}, "agreement": "The slab's 3 methods with dispersion span 0.10 eV, or 11% of r²SCAN+rVV10's value.", "zero_point_term_to_add_eV": {"r²SCAN+rVV10": -0.04}}, {"quantity": "saddle's energy from the gas", "definition": "The energy of the saddle less that of the reactants apart. It's negative where the saddle lies below the gas's level.", "eV": {"r²SCAN+rVV10": -1.33, "HSE06-D3(BJ)": -1.36, "rev-vdW-DF2": -1.23, "RPBE": -0.37, "ωB97M-V on a cluster": -1.35}, "agreement": "The slab's 3 methods with dispersion agree on the sign, and span 0.13 eV, or 10% of r²SCAN+rVV10's value. RPBE, without dispersion, has the same sign as r²SCAN+rVV10.", "zero_point_term_to_add_eV": {"r²SCAN+rVV10": 0.05}}, {"quantity": "reverse barrier", "definition": "The energy of the saddle less that of the path's end.", "eV": {"r²SCAN+rVV10": 0.05, "HSE06-D3(BJ)": 0.04, "rev-vdW-DF2": 0.03, "RPBE": 0.06, "ωB97M-V on a cluster": 0.06}, "agreement": "The slab's 3 methods with dispersion span 0.02 eV.", "zero_point_term_to_add_eV": {"r²SCAN+rVV10": -0.01}}, {"quantity": "largest rise", "definition": "Each method's own largest rise from one state to a later one, between the reactants and the products, among the states that it calculated. In r²SCAN+rVV10 it's from the adsorbed complex to the products apart.", "eV": {"r²SCAN+rVV10": 1.51, "HSE06-D3(BJ)": 1.58, "rev-vdW-DF2": 1.43, "RPBE": 0.9, "ωB97M-V on a cluster": 1.49}, "agreement": "The slab's 3 methods with dispersion span 0.15 eV, or 10% of r²SCAN+rVV10's value.", "zero_point_term_to_add_eV": {"r²SCAN+rVV10": -0.19}}, {"quantity": "adsorption energy", "definition": "The energy of the adsorbed complex less that of the reactants apart. It's negative where the gas binds. In that state N162–B166 formed already, though none of the step's bonds has parted. Only places near the reacting sites were searched.", "eV": {"r²SCAN+rVV10": -2.22, "HSE06-D3(BJ)": -2.33, "rev-vdW-DF2": -2.1, "RPBE": -1.27, "ωB97M-V on a cluster": -2.28}, "agreement": "The slab's 3 methods with dispersion agree on the sign, and span 0.23 eV, or 10% of r²SCAN+rVV10's value. RPBE, without dispersion, has the same sign as r²SCAN+rVV10.", "zero_point_term_to_add_eV": {"r²SCAN+rVV10": 0.09}}, {"quantity": "reaction energy", "definition": "The energy of the products apart less that of the reactants apart. It's negative where the step releases energy. The surface after was relaxed from this path's end, and may not be in its lowest form.", "eV": {"r²SCAN+rVV10": -0.71, "HSE06-D3(BJ)": -0.75, "RPBE": -0.46, "ωB97M-V on a cluster": -0.79}, "zero_point_term_to_add_eV": {"r²SCAN+rVV10": -0.1}}, {"quantity": "reaction energy to the lowest product found", "definition": "The same equation's energy, to the lowest product of a separate search over sites and conformers, which a learned potential proposed and DFT relaxed. No path to that product was calculated. This case's series take this value. Its route or site, before it relaxed: at an NH₂ bonded to one Ga, with the proton brought to an NH₂ bonded to one Ga. In it N158 is bonded to H160, H161 and Ga157; N162 is bonded to H165, B166 and Ga157; B166 is bonded to N162, Cl169 and Cl168.", "eV": {"r²SCAN+rVV10": -0.93, "HSE06-D3(BJ)": -0.96, "rev-vdW-DF2": -0.88, "RPBE": -0.65}, "agreement": "The slab's 3 methods with dispersion agree on the sign, and span 0.08 eV, or 9% of r²SCAN+rVV10's value. RPBE, without dispersion, has the same sign as r²SCAN+rVV10."}, {"quantity": "reaction energy before anything leaves", "definition": "The energy of the path's end less that of the reactants apart. At the path's end the acid is a salt, with its proton on N141, 2.2 Å from the halide.", "eV": {"r²SCAN+rVV10": -1.38, "HSE06-D3(BJ)": -1.4, "rev-vdW-DF2": -1.26, "RPBE": -0.42, "ωB97M-V on a cluster": -1.4}, "agreement": "The slab's 3 methods with dispersion agree on the sign, and span 0.14 eV, or 10% of r²SCAN+rVV10's value. RPBE, without dispersion, has the same sign as r²SCAN+rVV10.", "zero_point_term_to_add_eV": {"r²SCAN+rVV10": 0.07}}, {"quantity": "desorption energy of what leaves", "definition": "The energy of the products apart less that of the path's end. It includes the surface's relaxation afterwards, and no barrier to it was searched for. At the path's end the acid is a salt, with its proton on N141, 2.2 Å from the halide.", "eV": {"HSE06-D3(BJ)": 0.65, "rev-vdW-DF2": 0.59, "RPBE": -0.04, "ωB97M-V on a cluster": 0.62}, "zero_point_term_to_add_eV": {"r²SCAN+rVV10": -0.16}}], "rate_constants": {"about": "log₁₀ of rates in s⁻¹ over one saddle at one site, by harmonic transition-state theory. Each takes its method's energies, and r²SCAN+rVV10's quantum vibrations of the atoms that the zero-point terms cover, with those under 50 cm⁻¹ raised to that. The spread is that of the methods with dispersion. It isn't the whole error, since tunnelling, other paths, anharmonic motion and the other atoms' entropy are left out. None is given where a barrier is too low for the theory, or from a molecule that the method binds by under 3kT. They haven't been checked against measurements, and aren't rates of growth or etching.", "tables": [{"of": "From the adsorbed complex over the saddle. The molecule can desorb instead, so this doesn't rank gases by how readily they react. The products lie above this saddle, so the whole step can be far slower.", "rates": [{"celsius": 100, "log10_per_second": {"r²SCAN+rVV10": 1.4, "HSE06-D3(BJ)": 0.4, "rev-vdW-DF2": 1.8, "RPBE": 1.3, "ωB97M-V on a cluster": 0.9}, "spread_in_decades": 1.4}, {"celsius": 200, "log10_per_second": {"r²SCAN+rVV10": 3.9, "HSE06-D3(BJ)": 3.1, "rev-vdW-DF2": 4.2, "RPBE": 3.8, "ωB97M-V on a cluster": 3.5}, "spread_in_decades": 1.1}, {"celsius": 300, "log10_per_second": {"r²SCAN+rVV10": 5.6, "HSE06-D3(BJ)": 4.9, "rev-vdW-DF2": 5.8, "RPBE": 5.5, "ωB97M-V on a cluster": 5.2}, "spread_in_decades": 0.9}, {"celsius": 400, "log10_per_second": {"r²SCAN+rVV10": 6.7, "HSE06-D3(BJ)": 6.1, "rev-vdW-DF2": 6.9, "RPBE": 6.6, "ωB97M-V on a cluster": 6.4}, "spread_in_decades": 0.8}]}]}, "notes": ["HSE06-D3(BJ)'s exact exchange is on VASP's coarser grid (PRECFOCK = Fast). "], "states": {"about": "All of these are r²SCAN+rVV10's, unless a key names another method. An atom's number is its place in the cell, and a bonded neighbour is any atom within about 1.3 times the sum of the covalent radii, which at a saddle can be a mere contact. Energies count from the surface before the step, with any arriving gas far away. An imaginary wavenumber is from DFT's curvature along a direction that the optimiser's model gave, so its size is roughly a lower limit. Stiff vibrations are the harmonic ones above 1300 cm⁻¹, of the atoms around the reacting bonds alone. A slab's gap and edges are those of the whole thin slab at its k-points, surface states and underside included, so they aren't the material's own. Where a molecule has no bound empty level, its LUMO is a state of its box. The dipole is the whole cell's, and is positive where its positive end is on top. Bader's charges are from VASP's smooth valence density, in basins that critic2 found, and in tests lay up to 0.23 e from those of our DFT code (about 6% of Si's, and 10% of H's). ", "in_order": [{"state": "the surface before the step", "is": "a minimum", "lengths_Å": {"N162–H164": 1.02, "H164–N141": 3.91}, "stiff_vibrations_per_cm": [1541, 1581, 3419, 3439, 3522, 3568], "bonded_neighbours_Å": {"N141": "H147 1.01, H145 1.02, Si89 1.73", "N162": "H165 1.02, H164 1.02, Ga157 1.91", "H164": "N162 1.02"}, "bader_charges_e": {"N141": -1.7, "N162": -1.36, "H164": 0.37}, "gap_eV": {"r²SCAN+rVV10": 3.76, "HSE06-D3(BJ)": 4.24}, "band_edges_from_the_vacuum_eV": {"r²SCAN+rVV10": {"highest_filled": -4.48, "lowest_empty": -0.73}, "HSE06-D3(BJ)": {"highest_filled": -5.1, "lowest_empty": -0.86}}, "dipole_e_Å": 0.55}, {"state": "the arriving gas", "is": "a molecule of BCl₃", "lengths_Å": {"B166–Cl168": 1.74}, "bonded_neighbours_Å": {"B166": "Cl167 1.74, Cl168 1.74, Cl169 1.74", "Cl168": "B166 1.74"}, "bader_charges_e": {"B166": 2.09, "Cl168": -0.7}, "homo_lumo_gap_eV": {"r²SCAN+rVV10": 5.67, "HSE06-D3(BJ)": 6.54}}, {"state": "the adsorbed complex", "is": "a minimum off the path, the lowest that was found with the gas whole, which may lie at another site", "energy_eV": -2.22, "lengths_Å": {"B166–Cl168": 1.89, "B166–N162": 1.55, "B166–H164": 2.09}, "stiff_vibrations_per_cm": [1518, 1604, 3196, 3442, 3493, 3596], "bonded_neighbours_Å": {"N162": "H164 1.02, H165 1.03, B166 1.55, Ga157 2.00", "H164": "N162 1.02", "B166": "N162 1.55, Cl169 1.83, Cl167 1.87, Cl168 1.89", "Cl168": "B166 1.89"}, "bader_charges_e": {"N162": -1.59, "H164": 0.46, "B166": 2.09, "Cl168": -0.72, "sum over the atoms from the gas": -0.09}, "gap_eV": {"r²SCAN+rVV10": 4.26, "HSE06-D3(BJ)": 4.88}, "dipole_e_Å": -0.66}, {"state": "the path's start", "is": "a minimum", "energy_eV": -2.18, "lengths_Å": {"B166–N162": 1.54, "N162–H164": 1.04, "B166–Cl168": 1.89, "H164–Cl168": 2.79, "H164–N141": 1.85}, "other_bonds_since_the_reactants": "N151–Ga157 formed, and N133–Ga157 parted"}, {"state": "the saddle", "is": "a saddle", "energy_eV": -1.33, "lengths_Å": {"B166–N162": 1.41, "N162–H164": 2.0, "B166–Cl168": 2.51, "H164–Cl168": 2.46, "H164–N141": 1.04}, "angles_deg": {"H164–N162–B166": 100, "Cl168–B166–N162": 99}, "stiff_vibrations_per_cm": [1384, 1583, 1631, 2883, 3101, 3466, 3538], "bonded_neighbours_Å": {"N141": "H145 1.02, H164 1.04, H147 1.05, Si89 1.82", "N162": "H165 1.01, B166 1.41, Ga157 1.90", "H164": "N141 1.04", "B166": "N162 1.41, Cl169 1.79, Cl167 1.82", "Cl168": "none"}, "bader_charges_e": {"N141": -1.59, "N162": -1.76, "H164": 0.55, "B166": 2.11, "Cl168": -0.74}, "gap_eV": {"r²SCAN+rVV10": 4.23, "HSE06-D3(BJ)": 4.86}, "dipole_e_Å": -0.87, "other_bonds_since_the_reactants": "N151–Ga157 formed"}, {"state": "the path's end", "is": "a minimum", "energy_eV": -1.38, "lengths_Å": {"B166–N162": 1.38, "N162–H164": 2.32, "B166–Cl168": 2.96, "H164–Cl168": 2.18, "H164–N141": 1.05}, "stiff_vibrations_per_cm": [1371, 1447, 1578, 1625, 2669, 2963, 3480, 3532], "bonded_neighbours_Å": {"N141": "H145 1.02, H164 1.05, H147 1.06, Si89 1.83", "N162": "H165 1.01, B166 1.38, Ga157 1.91", "H164": "N141 1.05", "B166": "N162 1.38, Cl169 1.78, Cl167 1.79", "Cl168": "none"}, "bader_charges_e": {"N141": -1.59, "N162": -1.75, "H164": 0.54, "B166": 2.13, "Cl168": -0.78}, "gap_eV": {"r²SCAN+rVV10": 4.19, "HSE06-D3(BJ)": 4.83}, "dipole_e_Å": -0.74, "other_bonds_since_the_reactants": "N151–Ga157 formed, and N133–Ga157 parted"}, {"state": "the surface after the step", "is": "a minimum", "lengths_Å": {"B166–N162": 1.36}, "stiff_vibrations_per_cm": [1428, 1584, 3291, 3485, 3566], "bonded_neighbours_Å": {"N141": "H145 1.01, H147 1.01, Si89 1.73", "N162": "H165 1.03, B166 1.36, Ga157 1.92", "B166": "N162 1.36, Cl169 1.79, Cl167 1.81"}, "bader_charges_e": {"N141": -1.65, "N162": -1.82, "B166": 2.1}, "gap_eV": {"r²SCAN+rVV10": 3.89, "HSE06-D3(BJ)": 4.47}, "band_edges_from_the_vacuum_eV": {"r²SCAN+rVV10": {"highest_filled": -5.29, "lowest_empty": -1.4}, "HSE06-D3(BJ)": {"highest_filled": -5.9, "lowest_empty": -1.44}}, "dipole_e_Å": -0.13, "other_bonds_since_the_reactants": "N151–Ga157 formed"}, {"state": "the leaving gas", "is": "a molecule of HCl", "lengths_Å": {"H164–Cl168": 1.28}, "stiff_vibrations_per_cm": [2971], "bonded_neighbours_Å": {"H164": "Cl168 1.28", "Cl168": "H164 1.28"}, "bader_charges_e": {"H164": 0.28, "Cl168": -0.28}, "homo_lumo_gap_eV": {"r²SCAN+rVV10": 7.8, "HSE06-D3(BJ)": 8.31}}]}, "structures": {"about": "Positions in Å of the reacting groups and the atoms that hold them, with the vacuum along +z. The slab is periodic in its plane, so two bonded atoms may be printed a cell apart. The minima and saddles are r²SCAN+rVV10's.", "the path's start": "Si89 10.48 0.22 13.01; N141 10.96 1.02 14.47; H145 10.44 1.85 14.71; H147 11.95 1.27 14.50; Ga157 11.27 -2.33 14.60; N162 11.07 -1.17 16.24; H164 10.91 -0.22 15.83; H165 10.20 -1.47 16.67; B166 12.13 -1.09 17.35; Cl167 12.81 -2.79 17.76; Cl168 13.54 -0.01 16.71; Cl169 11.40 -0.32 18.86", "the saddle": "Si89 10.46 0.18 12.94; N141 11.11 1.10 14.37; H145 10.50 1.87 14.65; H147 12.02 1.53 14.06; Ga157 11.10 -2.30 14.64; N162 10.70 -1.17 16.11; H164 11.32 0.50 15.19; H165 9.87 -0.59 16.07; B166 11.41 -1.07 17.32; Cl167 12.38 -2.49 17.90; Cl168 13.39 0.23 16.49; Cl169 10.80 0.04 18.59", "the path's end": "Si89 10.47 0.17 12.96; N141 11.17 1.09 14.38; H145 10.53 1.77 14.78; H147 11.99 1.62 13.97; Ga157 11.12 -2.33 14.64; N162 10.60 -1.28 16.15; H164 11.62 0.54 15.15; H165 9.93 -0.53 16.01; B166 11.11 -1.34 17.43; Cl167 12.20 -2.65 17.95; Cl168 13.39 0.22 16.39; Cl169 10.52 -0.25 18.71"}, "run_times": ["search for the lowest product with the learned potential PET-MAD and D3(BJ), 4 runs (169 to 172 atoms): 457 to 1,481 s each on 16 vCPUs (AMD EPYC, Intel Xeon).", "first guesses at the step's saddles with the learned potential PET-MAD and D3(BJ), 4 runs (169 to 172 atoms): 449 to 1,197 s each on 16 vCPUs (AMD EPYC, Intel Xeon).", "relaxations with a learned potential, and not DFT, 5 runs (165 to 169 atoms): 36 to 54 s each on one shared H100.", "checks of the proposed structures with the learned potential PET-MAD and D3(BJ), 5 runs (169 to 172 atoms): 56 to 762 s each on 8 vCPUs (AMD EPYC, Intel Xeon).", "search for the step's paths with the learned potential PET-MAD and D3(BJ) (169 atoms): 6,870 s on 16 vCPUs (AMD EPYC).", "searches for saddles and their ends with a learned potential, and not DFT, 3 runs (169 atoms): 35 to 399 s each on one shared H100.", "single points of a molecule or a capped cluster in HSE06-D3(BJ), ωB97M-V, r²SCAN+rVV10, in a triple-zeta basis, in PySCF, 5 runs (29 to 33 atoms): 216 to 668 s each on 16 vCPUs (AMD EPYC, Intel Xeon).", "single points of a molecule or a capped cluster in HSE06-D3(BJ), ωB97M-V, r²SCAN+rVV10, in a triple-zeta basis, in PySCF, 2 runs (2 to 4 atoms): 6 to 41 s each on 8 vCPUs (AMD EPYC, Intel Xeon)."]}